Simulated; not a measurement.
{"formula": "CoSb3", "space_group": "Im-3", "property": "Seebeck coefficient against doping and temperature", "of": {"carriers": "holes"}, "method": {"name": "Boltzmann equation at a constant relaxation time, on HSE06's bands with spin–orbit coupling, as our own script fitted them to its levels and r²SCAN's", "program": "The DFT code and BoltzTraP2 26.3.1", "known_error": "In our tests on 16 doped crystals with gaps under 1 eV in r²SCAN, it missed 66 measured coefficients by 20 μV/K in the median, and nine in ten by under 70."}, "notes": ["BoltzTraP2 interpolated the bands from 181 k-points that symmetry leaves distinct, and misses further points near the edges by about 5 meV.", "In an intermetallic compound of a transition metal, HSE06 can make the gap far too wide.", "Each mass is that of one parabolic band with as many holes and the same conductivity or Seebeck coefficient. Those are of the holes alone, and count the undoped crystal's own among them.", "While one sign of carrier conducts, the coefficient depends on how the relaxation time changes with energy, and not on its length. The second set of values has scattering in proportion to the density of states, which in doped crystals missed measurements by more, nearly always falling short, and sometimes had the wrong sign.", "Doping only moves the Fermi level in the static crystal's bands, which is crude at 10²¹ per cm³. Phonon drag and polarons are left out, and whether the crystal can be so doped or so heated isn't calculated."], "caution": "Some of these results are doubtful; see the notes after them.", "structure": {"cell": {"a": 9.056}, "sites": [["Co", "8c", 0.25, 0.25, 0.25], ["Sb", "24g", 0, 0.1586, 0.334]], "relaxed_in": "r²SCAN", "starting_structure": "a measured one from the Crystallography Open Database"}, "values": {"net_doping_per_cm3": [1e+18, 1e+19, 1e+20, 1e+21], "seebeck_coefficient_microvolt_per_K": {"300 K": [237, 78, 47, null], "600 K": [332, 162, 112, null], "900 K": [300, 255, 168, null]}, "seebeck_coefficient_with_scattering_by_density_of_states_microvolt_per_K": {"300 K": [188, 32, 2, null], "600 K": [265, 88, 17, null], "900 K": [284, 147, 36, null]}, "conductivity_over_relaxation_time_1e18_per_ohm_m_s": {"300 K": [0.2, 1.7, 12, null], "600 K": [0.17, 1.5, 11, null], "900 K": [0.24, 1.2, 8.4, null]}, "undoped_seebeck_coefficient_microvolt_per_K": {"600 K": 357, "900 K": 230}, "undoped_seebeck_coefficient_with_scattering_by_density_of_states_microvolt_per_K": {"600 K": 502, "900 K": 317}, "undoped_conductivity_over_relaxation_time_1e18_per_ohm_m_s": {"600 K": 0.01, "900 K": 0.17}, "undoped_carriers_of_each_sign_per_cm3": {"600 K": 5.1e+16, "900 K": 1.1e+18}, "fermi_level_below_the_valence_band_top_eV": {"300 K": [0.0, 0.11, 0.39, null], "600 K": [-0.07, 0.08, 0.34, null], "900 K": [-0.13, 0.02, 0.26, null]}, "conductivity_mass_in_electron_masses": {"300 K": [0.14, 0.17, 0.23, null], "600 K": [0.17, 0.19, 0.26, null], "900 K": [0.22, 0.23, 0.34, null]}, "seebeck_mass_in_electron_masses": {"300 K": [0.13, 0.13, 0.34, null], "600 K": [0.14, 0.16, 0.44, null], "900 K": [0.21, 0.24, 0.52, null]}, "highest_power_factor_over_relaxation_time_1e10_W_per_m_K2_s": {"300 K": 15, "600 K": 33, "900 K": 45}, "doping_at_that_power_factor_per_cm3": {"300 K": 3e+20, "600 K": 5e+20, "900 K": 6e+20}, "seebeck_coefficient_at_that_power_factor_microvolt_per_K": {"300 K": 70, "600 K": 98, "900 K": 120}, "with_a_coefficient_of_at_least_100_microvolt_per_K": {"highest_power_factor_over_relaxation_time_1e10_W_per_m_K2_s": {"300 K": 1.3, "600 K": 33}, "doping_at_that_power_factor_per_cm3": {"300 K": 3e+18, "600 K": 5e+20}, "seebeck_coefficient_at_that_power_factor_microvolt_per_K": {"300 K": 151, "600 K": 100}}, "gap_of_these_bands_eV": 0.65}, "ground_state": {"method": "r²SCAN", "program": "dft", "energy_above_hull_meV_per_atom": 0, "magnetic_order": "none"}, "notes_on_the_results": {"notes": ["The bands are r²SCAN's, corrected by a fit to HSE06's own levels at 58 k-points. Near the edges the fit misses a point that is left out of it by about 25 meV, on average.", "The bands have a gap of 0.65 eV, against a gap of 0.40 eV in r²SCAN with spin–orbit coupling.", "Within 0.3 eV of their top, the valence bands have maxima at Γ (one valley). Near the conduction band's bottom the fit misses one of HSE06's own levels by 64 meV.", "The undoped crystal's own electrons and holes change the coefficient by 10 μV/K or more up to 10¹⁸ per cm³ at 900 K, and the second set's often at heavier doping and lower temperature too. Those values hang on the gap, and on giving electrons and holes the same relaxation time.", "The undoped values hang on the gap, and the coefficient above all on the assumption that electrons and holes have the same relaxation time. At 600 K they hold only for a perfect crystal, since a real one's defects can outnumber so few carriers. At 300 K the gap is too wide for the sums to give them.", "A null Seebeck coefficient at one doping is where the Fermi level would lie over 0.5 eV beyond the gap, which wasn't calculated.", "The highest power factor is sought among the dopings of 10¹⁷ to 10²¹ per cm³ that give the coefficient the carriers' own sign, and leave the Fermi level within 0.5 eV of the gap. At 300 and 600 K it is still rising at one of those limits. At 300 and 600 K its coefficient is under 100 μV/K in size, so the carriers' own conduction of heat would leave a poor thermoelectric.", "The remaining notes are on the crystal's structure and ground state.", "In r²SCAN, a gap as narrow as this crystal's is often half the real one, or less."]}, "run_times": {"this_property": ["r²SCAN+SOC single point with band energies, 10 runs (16 atoms, 4×4×4 k-mesh): from 15 s (bands at 5 k-points) to 48 s (bands at 39 k-points) on 16 vCPUs (AMD EPYC), summing to 5.2 min.", "Gaussian-process model of a hybrid's correction to the bands, 5 runs: 1 to 3 s each on 4 vCPUs (AMD EPYC), summing to 10 s.", "HSE06+SOC single point with band energies, 9 runs (16 atoms, 3×3×3 k-mesh, bands at 6 k-points, light settings): 1.7 to 2.1 min each on 32 vCPUs (AMD EPYC), summing to 17 min.", "BoltzTraP2, band interpolation and Boltzmann transport (16 atoms, 10 bands, 181 irreducible k-points): 5 s on 4 vCPUs (AMD EPYC).", "BoltzTraP2, band interpolation and search for valleys (16 atoms, 10 bands, 181 irreducible k-points): 5 s on 4 vCPUs (AMD EPYC).", "Together these used 10 vCPU-hours."]}}